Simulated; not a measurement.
{"material": "amorphous SiO₂/largely crystalline HfO₂ with an oxide layer of 75% Dy and 25% Ba", "family": "dipole layers between amorphous silica and largely crystalline hafnia", "design": {"dopant": "Dy", "codopant": "Ba", "share": 25}, "added_cations_1e14_per_cm2": {"Ba": 1.81, "Dy": 5.44}, "method": "Learned potentials made this structure. NEP89 quenched the two films, and PET-MAD relaxed them, and then, with every mass set to 25 u, melted the middle of the stack at 5000 K, held it at 3200 K for 4.5 ps, cooled it to 1400 K in 9 ps and then to 100 K, and relaxed it. r²SCAN in our DFT code at 500 eV (PAW, Γ point, dipole correction) then relaxed it for up to 12 steps, towards 0.12 eV/Å. Atoms tagged 0 stayed where the potentials put them, and those tagged 2 moved as one body. The undoped stacks' and crystalline oxides' values were calculated beforehand in our DFT code, with the same PAW files. A threshold shift is the vacuum step of a blank, which is the same stack with a layer of HfO₂, less this stack's. The learned potential is poor for open 4f shells, so it melted Y in place of Dy, and only the DFT relaxation tells the two apart. There Dy is trivalent, with its 4f electrons held in the core, so their levels are left out of the gap.", "check_against_measurements": "This method missed its check: for six elements, differences between mean shifts were 0.32 V off, where 0.25 was allowed and predicting no change gives 0.44. That supports a large change's direction, and not its size. The other quantities are unchecked. No measured shift was compared for Ba. Measured with Dy alone, in other stacks: about −0.25 V from a 1 nm cap, of which an unknown share reached the interface (Van Elshocht et al., Journal of Vacuum Science and Technology B 27, 209, 2009).", "limits": "There is no silicon channel, gate metal or fixed charge, and the layer was put at the interface by hand. The potentials have no explicit long-range electrostatics. PET-MAD's energies favour large dipoles more than r²SCAN's do, so it probably exaggerates differences between layers. The slab's free faces can set its gap. The melt's height is fixed by an assumed volume for each oxide, which the added thickness mostly repeats.", "note": "This is one small glass. Its step scatters from glass to glass by 0.6 to 1.2 V, depending on the layer, so only the mean of many is a prediction. A state's shares are as our DFT code divides it among the atoms, and another division would give other shares.", "caution": "Some of these results are doubtful; see the notes after them.", "zero_of_the_shifts": "The blank only adds HfO₂ to HfO₂, which should shift nothing, yet its vacuum step lies 0.26 ± 0.05 V from that of the stack with no layer, for an unknown cause. So the zero of these shifts is unsure by about that much, and those from the blank were mostly more negative than the measured ones.", "threshold_shift_of_all_cells_V": {"mean": -0.667, "standard_error": 0.075, "cells": 128, "mean_from_the_stack_with_no_layer": -0.402}, "r2SCAN": {"vacuum_step_hafnia_less_silica_eV": 0.12, "slab_gap_eV": 3.872, "highest_filled_state_shares": {"Si": 0.0, "O": 0.95, "Hf": 0.04, "Dy": 0.01, "Ba": 0.0}, "lowest_empty_state_shares": {"Si": 0.23, "O": 0.67, "Hf": 0.01, "Dy": 0.04, "Ba": 0.04}, "threshold_shift_V": -1.525, "largest_force_left_eV_per_angstrom": 0.111, "dopants": {"Ba": {"effective_coordination_number": 4.71, "oxygen_bond_angstrom": 2.69, "share_of_its_oxygens_on_Si": 0.67, "share_of_its_oxygens_on_Hf": 0.33}, "Dy": {"effective_coordination_number": 5.19, "oxygen_bond_angstrom": 2.272, "share_of_its_oxygens_on_Si": 0.35, "share_of_its_oxygens_on_Hf": 0.61}}, "Si_O_Si_bridges": 44, "oxygens_on_one_Si": 8, "O_O_bonds": 0}, "structure_from_the_learned_potentials": {"cell_angstrom": [10.5, 10.5, 29.0], "elements": "Si O Si O O Si Si O Si O O O O Si O Si O O O O Si O Si O O Si Si Si O O O O Si O O Si O O O Si O O O Si O Si O O O O O O O Si Si O O O O O O O Si Si Si O Si O O Si O O O Hf O O O Hf Hf O Hf O O O O O O O O O O Hf O O O Hf O O O Hf O O O O O Hf O O O Hf O Hf O Hf Hf O Hf O O O O O Hf Hf O Hf Hf O O O Hf O Hf Hf O O Hf O O O Hf O Hf Hf O Dy O O O O Dy Dy Dy O O O O Ba Ba O O Dy Dy", "tags": "0000110001101111111110100001111010101101010011010100110011100000000011001221112122121221222111111121221122212212212212111222111122122112212221111111111111111111111", "positions_angstrom": [[4.75, 7.036, 8.568], [2.42, 5.132, 5.822], [0.911, 1.338, 6.087], [9.968, 1.146, 5.318], [7.344, 0.182, 12.353], [7.236, 5.577, 9.338], [4.015, 5.354, 6.2], [6.361, 6.863, 8.778], [9.177, 10.267, 5.751], [10.072, 7.408, 9.502], [4.934, 1.356, 11.635], [8.077, 5.046, 7.921], [2.073, 2.988, 15.149], [3.949, 0.398, 10.726], [6.196, 4.934, 10.446], [1.436, 6.779, 12.813], [2.637, 4.453, 10.455], [0.117, 6.456, 11.894], [4.434, 0.712, 9.192], [1.511, 9.129, 9.479], [1.658, 4.835, 9.24], [4.184, 5.686, 7.809], [3.98, 7.835, 11.382], [8.884, 2.545, 8.033], [4.571, 6.675, 5.412], [6.017, 2.934, 6.175], [1.333, 4.062, 6.416], [6.602, 1.406, 11.55], [2.502, 7.747, 12.034], [1.172, 7.207, 14.315], [4.392, 9.396, 11.253], [9.097, 10.41, 7.391], [0.902, 10.245, 10.552], [2.568, 8.235, 5.431], [2.321, 0.566, 10.848], [8.727, 3.839, 7.06], [10.277, 3.394, 13.987], [6.891, 1.117, 9.849], [7.56, 3.459, 5.97], [9.955, 6.092, 10.473], [10.188, 4.301, 6.423], [7.368, 2.666, 12.146], [1.618, 2.688, 5.581], [0.97, 7.788, 8.784], [1.805, 6.405, 8.839], [1.204, 2.555, 13.838], [4.386, 8.223, 7.508], [0.043, 9.594, 11.704], [6.209, 0.022, 7.427], [10.1, 0.616, 9.766], [0.701, 8.116, 7.249], [10.209, 9.089, 5.231], [0.118, 4.768, 9.823], [2.916, 4.198, 12.038], [6.171, 10.5, 5.797], [0.667, 1.459, 7.687], [8.349, 6.029, 10.461], [4.5, 4.255, 12.28], [3.933, 7.275, 9.885], [5.818, 1.536, 5.336], [7.659, 10.104, 5.221], [1.819, 3.884, 7.937], [4.148, 8.184, 5.885], [5.887, 1.155, 8.537], [1.2, 8.951, 5.945], [4.926, 4.071, 5.783], [9.696, 1.158, 8.277], [5.078, 9.391, 5.296], [6.697, 5.352, 13.316], [5.744, 5.309, 12.05], [1.77, 10.483, 5.957], [5.759, 2.565, 7.746], [4.14, 7.77, 19.899], [4.207, 2.525, 23.354], [0.206, 9.529, 21.766], [6.594, 4.269, 20.126], [3.181, 7.837, 16.332], [5.407, 9.639, 19.711], [6.873, 7.775, 22.252], [1.261, 4.986, 17.064], [4.209, 6.024, 23.353], [3.064, 0.776, 23.776], [4.028, 9.536, 18.192], [5.506, 7.774, 23.724], [6.708, 7.767, 16.293], [0.209, 6.027, 21.766], [5.457, 9.528, 21.768], [6.625, 9.791, 18.018], [0.254, 4.275, 23.721], [7.983, 2.525, 21.963], [7.985, 6.026, 21.961], [2.494, 4.152, 18.527], [6.344, 5.796, 18.041], [9.24, 0.682, 19.56], [4.069, 4.202, 19.928], [5.118, 5.95, 19.635], [2.149, 2.873, 12.523], [1.297, 0.767, 20.089], [8.313, 4.276, 23.774], [10.236, 6.106, 19.741], [5.454, 2.527, 21.767], [3.065, 7.776, 23.775], [8.973, 6.141, 18.133], [9.204, 9.225, 17.716], [0.204, 2.524, 21.763], [9.458, 2.524, 23.351], [3.062, 4.276, 23.779], [1.316, 7.499, 19.799], [5.504, 4.274, 23.723], [9.461, 9.525, 23.354], [6.527, 0.827, 20.19], [9.458, 6.024, 23.351], [0.257, 0.777, 23.723], [7.824, 4.325, 18.378], [1.622, 4.276, 22.25], [2.735, 9.526, 21.964], [2.64, 0.767, 18.341], [5.457, 6.025, 21.766], [6.634, 7.85, 19.916], [9.263, 7.862, 19.969], [1.302, 4.388, 20.074], [8.315, 0.778, 23.778], [4.209, 9.526, 23.353], [6.872, 0.776, 22.253], [6.523, 2.614, 18.037], [10.334, 9.528, 19.483], [7.78, 7.857, 18.129], [9.055, 2.624, 17.966], [2.732, 2.526, 21.965], [2.736, 6.025, 21.964], [5.275, 2.503, 19.664], [5.505, 0.777, 23.725], [1.621, 0.775, 22.249], [2.802, 7.896, 18.395], [3.456, 5.944, 18.203], [7.984, 9.526, 21.97], [1.624, 7.776, 22.25], [3.778, 2.607, 17.965], [8.315, 7.773, 23.778], [0.256, 7.777, 23.722], [6.871, 4.276, 22.25], [9.294, 4.248, 19.857], [7.678, 1.04, 17.309], [10.306, 2.361, 19.647], [5.093, 6.882, 12.073], [2.67, 5.817, 15.571], [3.156, 0.534, 16.303], [0.608, 1.056, 13.757], [6.043, 0.921, 15.985], [4.539, 4.647, 15.609], [5.114, 9.437, 16.317], [8.836, 1.64, 13.533], [6.533, 5.628, 15.514], [2.292, 5.377, 13.011], [1.195, 2.415, 18.1], [8.145, 4.398, 16.278], [1.424, 9.55, 18.112], [8.222, 9.096, 10.668], [0.917, 9.605, 15.451], [8.84, 1.294, 15.69], [4.042, 0.851, 19.817], [4.267, 2.394, 15.839], [10.216, 3.456, 16.262]]}, "structure_after_r2SCAN": {"cell_angstrom": [10.5, 10.5, 29.0], "elements": "Si O Si O O Si Si O Si O O O O Si O Si O O O O Si O Si O O Si Si Si O O O O Si O O Si O O O Si O O O Si O Si O O O O O O O Si Si O O O O O O O Si Si Si O Si O O Si O O O Hf O O O Hf Hf O Hf O O O O O O O O O O Hf O O O Hf O O O Hf O O O O O Hf O O O Hf O Hf O Hf Hf O Hf O O O O O Hf Hf O Hf Hf O O O Hf O Hf Hf O O Hf O O O Hf O Hf Hf O Dy O O O O Dy Dy Dy O O O O Ba Ba O O Dy Dy", "tags": "0000110001101111111110100001111010101101010011010100110011100000000011001221112122121221222111111121221122212212212212111222111122122112212221111111111111111111111", "positions_angstrom": [[4.75, 7.036, 8.568], [2.42, 5.132, 5.822], [0.911, 1.338, 6.087], [9.968, 1.146, 5.318], [7.375, 0.275, 12.268], [7.223, 5.562, 9.293], [4.015, 5.354, 6.2], [6.361, 6.863, 8.778], [9.177, 10.267, 5.751], [10.036, 7.378, 9.42], [4.924, 1.367, 11.593], [8.077, 5.046, 7.921], [1.992, 3.275, 14.938], [3.941, 0.403, 10.703], [6.133, 4.899, 10.31], [1.395, 6.815, 12.69], [2.732, 4.509, 10.351], [0.088, 6.485, 11.779], [4.428, 0.705, 9.168], [1.479, 9.128, 9.486], [1.671, 4.85, 9.215], [4.184, 5.686, 7.809], [3.948, 7.862, 11.345], [8.884, 2.545, 8.033], [4.571, 6.675, 5.412], [6.017, 2.934, 6.175], [1.333, 4.062, 6.416], [6.581, 1.456, 11.475], [2.458, 7.833, 11.969], [1.028, 7.193, 14.167], [4.403, 9.413, 11.253], [9.097, 10.41, 7.391], [0.89, 10.25, 10.562], [2.568, 8.235, 5.431], [2.317, 0.556, 10.828], [8.727, 3.839, 7.06], [10.241, 3.58, 13.688], [6.899, 1.124, 9.811], [7.56, 3.459, 5.97], [9.926, 6.061, 10.39], [10.188, 4.301, 6.423], [7.276, 2.774, 11.998], [1.618, 2.688, 5.581], [0.97, 7.788, 8.784], [1.804, 6.416, 8.815], [1.166, 2.73, 13.647], [4.386, 8.223, 7.508], [0.064, 9.581, 11.731], [6.209, 0.022, 7.427], [10.098, 0.612, 9.77], [0.701, 8.116, 7.249], [10.209, 9.089, 5.231], [0.131, 4.74, 9.783], [2.963, 4.252, 11.936], [6.171, 10.5, 5.797], [0.667, 1.459, 7.687], [8.328, 5.974, 10.421], [4.538, 4.24, 12.205], [3.892, 7.335, 9.839], [5.818, 1.536, 5.336], [7.659, 10.104, 5.221], [1.819, 3.884, 7.937], [4.148, 8.184, 5.885], [5.887, 1.155, 8.537], [1.2, 8.951, 5.945], [4.926, 4.071, 5.783], [9.696, 1.158, 8.277], [5.078, 9.391, 5.296], [6.822, 5.456, 13.044], [5.751, 5.3, 11.91], [1.77, 10.483, 5.957], [5.759, 2.565, 7.746], [3.906, 7.917, 19.437], [3.938, 2.677, 22.887], [-0.062, 9.68, 21.298], [6.344, 4.417, 19.659], [3.097, 7.995, 15.9], [5.176, 9.787, 19.261], [6.604, 7.926, 21.784], [0.982, 5.252, 16.818], [3.941, 6.175, 22.886], [2.795, 0.927, 23.308], [3.819, 9.698, 17.742], [5.237, 7.925, 23.256], [6.572, 7.952, 15.85], [-0.06, 6.179, 21.298], [5.189, 9.679, 21.3], [6.434, 9.899, 17.623], [-0.015, 4.426, 23.253], [7.714, 2.676, 21.495], [7.717, 6.177, 21.493], [2.277, 4.288, 18.149], [6.14, 5.968, 17.592], [8.989, 0.818, 18.988], [3.83, 4.374, 19.507], [4.903, 6.11, 19.182], [2.164, 2.937, 12.35], [1.029, 0.907, 19.607], [8.045, 4.427, 23.306], [10.045, 6.244, 19.243], [5.186, 2.678, 21.3], [2.797, 7.928, 23.308], [8.752, 6.28, 17.665], [9.012, 9.373, 17.237], [-0.065, 2.676, 21.296], [9.19, 2.676, 22.883], [2.794, 4.427, 23.311], [1.097, 7.683, 19.339], [5.236, 4.426, 23.256], [9.193, 9.676, 22.886], [6.291, 0.992, 19.709], [9.189, 6.176, 22.883], [-0.012, 0.928, 23.255], [7.601, 4.474, 17.962], [1.353, 4.427, 21.782], [2.467, 9.678, 21.496], [2.446, 0.926, 17.858], [5.189, 6.176, 21.299], [6.392, 7.967, 19.487], [9.044, 8.012, 19.468], [1.056, 4.515, 19.651], [8.047, 0.929, 23.311], [3.94, 9.677, 22.885], [6.603, 0.927, 21.785], [6.299, 2.753, 17.57], [10.136, 9.67, 19.003], [7.588, 8.016, 17.721], [8.84, 2.814, 17.569], [2.464, 2.678, 21.498], [2.467, 6.176, 21.496], [5.045, 2.655, 19.21], [5.237, 0.928, 23.258], [1.353, 0.926, 21.781], [2.601, 8.06, 17.938], [3.253, 6.076, 17.722], [7.715, 9.677, 21.502], [1.355, 7.927, 21.782], [3.579, 2.77, 17.563], [8.046, 7.924, 23.31], [-0.013, 7.928, 23.254], [6.602, 4.427, 21.782], [9.066, 4.42, 19.426], [7.576, 1.147, 16.99], [10.082, 2.506, 19.204], [5.029, 6.859, 11.998], [2.588, 5.904, 15.363], [3.046, 0.726, 15.866], [0.56, 1.242, 13.53], [5.97, 1.026, 15.588], [4.474, 4.789, 15.231], [4.964, 9.578, 15.883], [8.826, 1.818, 13.344], [6.409, 5.823, 15.187], [2.322, 5.46, 12.841], [0.982, 2.597, 17.661], [7.969, 4.524, 15.869], [1.232, 9.703, 17.63], [8.241, 9.004, 10.844], [0.73, 9.676, 15.033], [8.78, 1.406, 15.414], [3.798, 1.0, 19.365], [4.293, 2.555, 15.523], [10.06, 3.722, 15.944]]}, "notes_on_the_results": {"known_limit": "Where our DFT code holds a lanthanide's 4f shell in the core, it uses pslibrary's PAW files with an added f projector. That projector was set by agreement with VASP, so a repeat in VASP isn't wholly independent. "}, "run_times": ["melt and quench of 2 cells with the learned potential PET-MAD, 64 runs (163 atoms): 2,041 to 4,757 s each on 4 vCPUs (AMD EPYC, Intel Xeon).", "r²SCAN relaxation in our DFT code, 128 runs (163 atoms): 119 to 1,450 s each on 16 vCPUs (AMD EPYC, Intel Xeon).", "HSE06 single point in our DFT code, 4 runs (163 atoms): 458 to 1,595 s each on 16 vCPUs (AMD EPYC, Intel Xeon)."]}